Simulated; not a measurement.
{"formula": "La2PdSn2", "space_group": "C2/m", "property": "plasma frequency and Fermi velocity", "method": {"name": "r²SCAN", "program": "The DFT code and BoltzTraP2 26.3.1", "known_error": "In our tests on 28 metals, its plasma frequencies missed the measured ones by 13% in the median and were mostly too high, most of all in the magnets Fe and FeSn, at 1.7 and 2.6 times the measured."}, "notes": ["BoltzTraP2 interpolated the bands from 1639 irreducible k-points. The sums over the Fermi surface are at 300 K, without spin–orbit coupling. The plasma frequency is Drude's, unscreened. All electrons are taken to have one mean free path λ, which isn't calculated. Correlations that make electrons heavier are left out.", "These are the figures of the magnetic order that is given, and can change much with that order."], "caution": "The crystal's structure or ground state is in some doubt; see the notes after the results.", "values": {"plasma_frequency_eV": 1.95, "rms_fermi_velocity_1e5_m_per_s": 2.62, "resistivity_times_mean_free_path_1e-16_ohm_m2": 37.5, "lowest_plasma_frequency_eV": 1.68, "highest_plasma_frequency_eV": 2.31, "resistivity_times_mean_free_path_along_best_axis_1e-16_ohm_m2": 27.5, "resistivity_times_mean_free_path_along_worst_axis_1e-16_ohm_m2": 46.5, "spin_polarisation_of_current_percent": 16}, "structure": {"cell": {"a": 11.428, "b": 4.743, "c": 11.585, "beta": 117.89}, "sites": [["La", "4i", 0.0146, 0, 0.3356], ["La", "4i", 0.1867, 0, 0.1178], ["Pd", "4i", 0.2751, 0, 0.6598], ["Sn", "4i", 0.3513, 0, 0.44], ["Sn", "4i", 0.4782, 0, 0.1178]], "relaxed_in": "r²SCAN", "starting_structure": "a calculated one from the Alexandria database"}, "ground_state": {"method": "r²SCAN", "program": "dft", "energy_above_hull_meV_per_atom": 15, "magnetic_order": "ferromagnetic", "kind_of_order_is_decided_in_this_method": false}, "notes_on_the_results": {"notes": ["The plasma frequency is 2.31 eV at 7° from a, 1.80 along b and 1.68 at 7° from the normal to the ab plane, with a root mean square of 1.95.", "The resistivity times λ is 27.5 × 10⁻¹⁶ Ω m² at 6° from a, 45.3 along b and 46.5 at 6° from the normal to the ab plane, with a harmonic mean of 37.5.", "The mean plasma frequency is 1.48 eV for the majority spin and 1.27 eV for the minority spin, which add in squares. In these sums the two spins have 0.40 and 0.19 states per eV and atom, with root-mean-square velocities of 2.43 and 2.98 × 10⁵ m/s. With one relaxation time, the current's spin polarisation is 16%, in favour of the majority spin.", "The remaining notes are on the crystal's structure and ground state.", "The magnetic order is undecided, since the lowest states are too close to rank with confidence. DFT often gives a metal weak moments that the real one lacks, so this one's may not be real."]}, "run_times": {"this_property": ["r²SCAN single point with band energies, 8 runs (10 atoms, 450 k-points, spin-polarised): from 2.3 min (bands at 82 k-points) to 5.2 min (bands at 820 k-points) on 16 vCPUs, summing to 29 min.", "BoltzTraP2, band interpolation and Boltzmann transport, 4 runs (10 atoms, 12 bands): from 3 s (82 irreducible k-points) to 14 s (1,639 irreducible k-points) on 4 vCPUs (AMD EPYC), summing to 25 s.", "Together these used 7.7 vCPU-hours."]}}